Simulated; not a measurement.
{"formula": "NbMn2Pd8", "space_group": "C2/m", "property": "relaxed structure and formation energy", "method": {"name": "r²SCAN", "program": "dft", "known_error": "On magnetic metals in our tests, it missed measured formation enthalpies by 0.08 eV per atom and volumes by 2% on average. Its competing phases and elements may have used any of our builds. Put on one zero, their energies agreed within 0.13 meV per atom in nine of ten, but about one magnetic run in fifty ended in another state."}, "notes": ["A learned potential took the relaxation's first steps, and DFT finished it. No distortion of lower symmetry was looked for, except any that an order of spins or orbitals brings, so the crystal may be unstable against one.", "The hull is built from a list of measured and predicted phases of these elements, in the same method. Most of those were relaxed by a learned potential and then loosely by DFT, which in a few left the potential's cell as it was.", "In our tests the cohesive energies of 22 transition metals missed by 0.4 eV per atom on average, and a compound carries its elements' errors in proportion.", "The states at the Fermi level are averaged over about 0.1 eV.", "A label such as Pd1 counts that element's sites, in the structure's order.", "The formation energy is relative to bcc Nb, antiferromagnetic δ-Mn (lower in r²SCAN than its usual form) and fcc Pd (ferromagnetic in r²SCAN, unlike the real metal; the moments lower that metal by about 10 meV per Pd atom).", "Our list of phases has no other structure of this formula, so none was compared.", "r²SCAN can give a metal moments that are too large, or that the real one lacks, and can choose the wrong order."], "values": {"formation_energy_eV_per_atom": -0.398, "energy_above_hull_meV_per_atom": 53, "cohesive_energy_eV_per_atom": 4.55, "band_gap_eV": 0.0, "states_at_fermi_level_per_eV_per_atom": 0.49, "unenhanced_sommerfeld_coefficient_mJ_per_K2_per_mol_of_atoms": 1.16, "density_g_per_cm3": 10.58, "volume_Å3_per_atom": 15.05, "magnetic_order": "antiferromagnetic", "kind_of_order_is_decided_in_this_method": true, "net_moment_μB_per_formula_unit": 0.0, "dimensions_of_bonding": 3, "is_polar": false, "nearest_neighbours_Å": {"Mn–Pd": 2.68, "Nb–Pd": 2.73, "Pd–Pd": 2.75}, "neighbours": {"Nb": "12 Pd (2 at 2.73, 2 at 2.75 and 8 at 2.78 Å) [cuboctahedron]", "Mn": "10 Pd at 2.68 to 2.78 Å and 2 Mn at 2.89 Å [cuboctahedron]", "Pd1": "3 Mn (2 at 2.72 and 1 at 2.76 Å), 8 Pd at 2.75 to 2.90 Å and 1 Nb at 2.75 Å [cuboctahedron]", "Pd2": "3 Mn (1 at 2.68 and 2 at 2.78 Å), 1 Nb at 2.73 Å and 8 Pd at 2.75 to 2.80 Å [cuboctahedron]", "Pd3": "7 Pd (5 at 2.75, 1 at 2.77 and 1 at 2.79 Å), 3 Mn (1 at 2.76 and 2 at 2.77 Å) and 2 Nb at 2.78 Å [cuboctahedron]", "Pd4": "1 Mn at 2.72 Å, 9 Pd at 2.75 to 2.84 Å and 2 Nb at 2.78 Å [cuboctahedron]"}, "shortest_distances_of_other_pairs_Å": {"Nb–Mn": 3.9, "Nb–Nb": 3.96}, "lowest_mixture_of_other_formulas": [{"formula": "NbMnPd6", "space_group": "P4/mmm", "share_of_atoms": 0.727, "formation_energy_eV_per_atom": -0.45, "structure_is_by_analogy": true}, {"formula": "MnPd2", "space_group": "Pnma", "share_of_atoms": 0.273, "formation_energy_eV_per_atom": -0.454, "structure_is_from": "the Materials Project"}], "energy_above_that_mixture_meV_per_atom": 53}, "structure": {"cell": {"a": 14.039, "b": 3.958, "c": 6.199, "beta": 106.05}, "sites": [["Nb", "2a", 0, 0, 0], ["Mn", "4i", 0.2764, 0, 0.3568], ["Pd", "4i", 0.0956, 0, 0.4523], ["Pd", "4i", 0.1809, 0, 0.9175], ["Pd", "4i", 0.3621, 0, 0.8152], ["Pd", "4i", 0.456, 0, 0.2714]], "relaxed_in": "r²SCAN", "before_relaxation": {"source": "a calculated one from the Alexandria database", "space_group": "C2/m", "cell": {"a": 14.063, "b": 4.002, "c": 6.272, "beta": 106.79}, "sites": [["Nb", "2a", 0, 0, 0], ["Mn", "4i", 0.2766, 0, 0.3516], ["Pd", "4i", 0.098, 0, 0.4524], ["Pd", "4i", 0.1801, 0, 0.9157], ["Pd", "4i", 0.3599, 0, 0.8112], ["Pd", "4i", 0.4568, 0, 0.271]]}}, "run_times": {"relaxation_and_ground_state": ["The learned potential PET-OMat, first guess at the structure, which DFT may not use (11 atoms): 9 s on 4 vCPUs (AMD EPYC).", "r²SCAN single point (11 atoms, 72 k-points, spin-polarised): 19 s on 4 vCPUs (AMD EPYC).", "r²SCAN single point, 18 runs (spin-polarised): from 11 s (11 atoms, 360 k-points, light settings) to 48 s (22 atoms, 168 k-points, light settings) on 16 vCPUs (AMD EPYC), summing to 8.2 min.", "r²SCAN relaxation, 2 runs (spin-polarised, 5 steps): 18 s (11 atoms, 240 k-points) and 27 s (22 atoms, 120 k-points) on 16 vCPUs (AMD EPYC).", "r²SCAN single point with band energies (22 atoms, 280 k-points, bands at 218 k-points, spin-polarised): 87 s on 16 vCPUs (AMD EPYC).", "Together these used 2.8 vCPU-hours."]}}